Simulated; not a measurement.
{"formula": "PdAu3Zn", "space_group": "P-1", "property": "relaxed structure and formation energy", "method": {"name": "r²SCAN", "program": "dft", "known_error": "On alloys and other crystals with few anions or none in our tests, it missed measured formation enthalpies by 0.05 eV per atom and volumes by 1.5% on average. Its competing phases and elements may have used any of our builds. Put on one zero, their energies agreed within 0.13 meV per atom in nine of ten, but about one magnetic run in fifty ended in another state."}, "notes": ["A learned potential took the relaxation's first steps, and DFT finished it. No distortion of lower symmetry was looked for, except any that an order of spins or orbitals brings, so the crystal may be unstable against one.", "The values with spin–orbit coupling rest on a further run, with no atom moved. All the others leave it out.", "The hull is built from a list of measured and predicted phases of these elements, in the same method. Most of those were relaxed by a learned potential and then loosely by DFT, which in a few left the potential's cell as it was.", "In our tests the cohesive energies of 22 transition metals missed by 0.4 eV per atom on average, and a compound carries its elements' errors in proportion.", "The states at the Fermi level are averaged over about 0.1 eV.", "A label such as Au1 counts that element's sites, in the structure's order.", "The formation energy is relative to fcc Pd (ferromagnetic in r²SCAN, unlike the real metal; the moments lower that metal by about 10 meV per Pd atom), fcc Au and hcp Zn.", "Our list of phases has no other structure of this formula, so none was compared."], "values": {"formation_energy_eV_per_atom": -0.196, "energy_above_hull_meV_per_atom": 54, "cohesive_energy_eV_per_atom": 3.36, "band_gap_eV": 0.0, "states_at_fermi_level_per_eV_per_atom": 0.3, "unenhanced_sommerfeld_coefficient_mJ_per_K2_per_mol_of_atoms": 0.71, "density_g_per_cm3": 15.58, "volume_Å3_per_atom": 16.25, "magnetic_order": "none", "formation_energy_with_spin_orbit_eV_per_atom": -0.203, "band_gap_with_spin_orbit_eV": 0.0, "states_at_fermi_level_with_spin_orbit_per_eV_per_atom": 0.31, "dimensions_of_bonding": 3, "is_polar": false, "nearest_neighbours_Å": {"Pd–Zn": 2.66, "Au–Zn": 2.68}, "neighbours": {"Pd": "3 Zn (1 at 2.66, 1 at 2.76 and 1 at 3.03 Å) and 9 Au at 2.81 to 2.96 Å [cuboctahedron]", "Au1": "2 Zn at 2.77 and 2.90 Å, 7 Au at 2.82 to 2.90 Å and 3 Pd (1 at 2.87, 1 at 2.89 and 1 at 2.96 Å) [cuboctahedron]", "Au2": "4 Zn at 2.68 to 3.00 Å, 4 Pd (2 at 2.81 and 2 at 2.82 Å) and 4 Au (2 at 2.82, 1 at 2.86 and 1 at 2.87 Å) [cuboctahedron]", "Au3": "3 Zn (1 at 2.78, 1 at 2.89 and 1 at 2.90 Å), 7 Au at 2.82 to 2.90 Å and 2 Pd at 2.86 and 2.88 Å [cuboctahedron]", "Zn": "3 Pd (1 at 2.66, 1 at 2.76 and 1 at 3.03 Å) and 9 Au at 2.68 to 3.00 Å [cuboctahedron]"}, "shortest_distances_of_other_pairs_Å": {"Pd–Pd": 3.55, "Zn–Zn": 3.92}, "lowest_mixture_of_other_formulas": [{"formula": "PdAu2Zn", "space_group": "P4/mmm", "share_of_atoms": 0.8, "formation_energy_eV_per_atom": -0.312, "structure_is_from": "Alexandria"}, {"formula": "Au", "share_of_atoms": 0.2}], "energy_above_that_mixture_meV_per_atom": 54}, "structure": {"cell": {"a": 4.923, "b": 4.933, "c": 7.446, "alpha": 81.87, "beta": 72.69, "gamma": 70.49}, "sites": [["Pd", "2i", 0.1257, 0.28, 0.1873], ["Au", "2i", 0.0464, 0.7591, 0.3958], ["Au", "2i", 0.272, 0.7715, 0.0009], ["Au", "2i", 0.4575, 0.7436, 0.605], ["Zn", "2i", 0.3448, 0.2528, 0.8015]], "relaxed_in": "r²SCAN", "before_relaxation": {"source": "a calculated one from the Alexandria database", "space_group": "P-1", "cell": {"a": 4.95, "b": 4.96, "c": 7.613, "alpha": 82.16, "beta": 72.45, "gamma": 70.52}, "sites": [["Pd", "2i", 0.1365, 0.2668, 0.1909], ["Au", "2i", 0.0469, 0.755, 0.3959], ["Au", "2i", 0.2635, 0.7635, 0.0013], ["Au", "2i", 0.4529, 0.7449, 0.6055], ["Zn", "2i", 0.3434, 0.2521, 0.8056]]}}, "notes_on_the_results": {"notes": ["No lower state came from starting with parallel spins."]}, "run_times": {"relaxation_and_ground_state": ["The learned potential PET-MAD, first guess at the structure, which DFT may not use (10 atoms): 26 s on 4 vCPUs (AMD EPYC).", "r²SCAN single point, 2 runs (10 atoms): 20 s (75 k-points, spin-polarised) and 21 s (196 k-points, light settings) on 4 vCPUs (Intel Xeon).", "r²SCAN single point, 3 runs (10 atoms): from 10 s (196 k-points, spin-polarised, light settings) to 17 s (594 k-points) on 16 vCPUs (AMD EPYC), summing to 37 s.", "r²SCAN relaxation, 2 runs (10 atoms, 6 steps): 19 s (280 k-points) and 33 s (594 k-points) on 16 vCPUs (AMD EPYC).", "r²SCAN single point with band energies (10 atoms, 315 k-points, bands at 762 k-points): 25 s on 16 vCPUs (AMD EPYC).", "r²SCAN single point with density of states (10 atoms, 120 k-points, 960-point k-mesh for the density of states): 9 s on 16 vCPUs (AMD EPYC).", "r²SCAN+SOC single point with density of states (10 atoms, 120 k-points, 960-point k-mesh for the density of states): 63 s on 16 vCPUs (AMD EPYC).", "Together these used 54 vCPU-minutes."]}}